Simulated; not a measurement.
{"material": "amorphous Hf₀.₇Si₀.₃O₂ on monolayer MoSe₂", "family": "amorphous insulators on monolayer channels", "design": {"channel": "MoSe2", "host": "Hf", "guest": "Si", "share": 0.3, "nitrogen": 0}, "what": "one periodic stack of amorphous Hf₀.₇Si₀.₃O₂ and monolayer MoSe₂, with two interfaces", "formula": "Hf28Mo12H8O84Se24Si12", "method": "A stack is periodic, with one perfect trigonal prismatic sheet of 12 formula units between the two faces of a film of the insulator. The film was melted and quenched alone by the learned potential PET-MAD, with every mass set to 25 u, and four hydrogens on each face, which extra anions balance (two H₂O in an oxide). Restraints kept it within 21 Å, the anions apart, and each hydrogen on an anion near its face. That potential, with D3's dispersion, laid the sheet on the film and set the stack's height. Then r²SCAN+rVV10 relaxed its atoms for up to about eight steps at Γ, and r²SCAN at one other k-point lined up the sheet and the film's middle by the potentials at their atoms. The insulator's edges are medians over 6 cells of the glass alone, which PET-MAD quenched and r²SCAN relaxed. They are from PBE0 with 1/ε∞ of exact exchange, in one snapshot of PET-MAD's zero-point and 300 K vibrations. The sheet is cut from the 2H crystal, as r²SCAN+rVV10 relaxes that. Its edges are the free sheet's in HSE06, each moved as spin–orbit coupling moves r²SCAN's. The code is our DFT code, but for the crystal, the spin–orbit shifts and the glass's ε∞, which are VASP's.", "check_against_measurements": {"summary": "This method failed its check, against 20 barriers for holes by photoemission on MoS₂ and WS₂ of one or more layers. A change of insulator was 1.31 eV off (root mean square), where 0.5 was allowed and predicting no change gives 1.28. The values were 1.0 eV off, and the worst, one each of TiO₂ and ZnO, 2.5 eV. Three changes of channel on silica were 0.95 eV off, against 0.57. Six conduction edges by internal photoemission were from 0.4 eV too low to 1.4 eV too high. These figures are from before hydrogen was tethered to the anions in the melt. The channel's gap, which the barrier for electrons subtracts, is unchecked, as are the density, the permittivity and the bonds.", "properties": {}}, "caveats": ["The barriers rest on the dipoles of the film's faces, which the potential and the assumed amount of hydrogen set, and the standard errors leave that out. The potential feels no long-range field, and nothing keeps a film unpolarised. So a stack's barriers are for the film's middle, between faces whose own can differ by 2 eV. An insulator that is grown on a sheet may meet it quite differently, and its screening of the sheet's gap isn't included.", "A stack has a gap if r²SCAN gives it over 0.3 eV at its one k-point. The others are averaged in, and the mean is unsound if they are the majority.", "By our own rule, a cell is partly crystallised if its cations' strongest Bragg peak is over half a perfect crystal's. Glassy ones have 0.15 to 0.4 of it, and some lie between.", "The hybrid's gaps of these glasses can miss those of real films by about 2 eV either way. Silica's is 9.9 eV against a measured 8.9 (Afanas'ev and Stesmans, 2000).", "The quick quench leaves defects in some films, such as molecules of water, or silicon with under four anions."], "this_stack": {"electron_barrier_ev": 2.029, "hole_barrier_ev": 3.072, "r2scan_gap_at_one_k_point_ev": 1.997}, "mean_of_all_stacks": {"electron_barrier_ev": 1.999, "hole_barrier_ev": 3.102, "percent_with_a_gap": 100.0}, "partly_crystallised": false, "strongest_bragg_peak_of_the_cations": 0.266, "closest_pair_across_without_hydrogen": {"atoms": "Se–O", "angstrom": 2.88}, "hydrogens_on_no_anion": 0, "oxygens_with_two_or_more_hydrogens": 0, "silicons_with_under_four_anions": 0, "quench_ps": 13.8, "structure_from_learned_potential": {"lattice_angstrom": [[11.46, 0.0, 0.0], [-5.73, 9.924, 0.0], [0.0, 0.0, 22.142]], "sites_fractional": [["Mo", 0.1867, 0.6541, 0.078], ["Se", 0.8539, 0.3221, 0.0036], ["Se", 0.8527, 0.3207, 0.152], ["Mo", 0.3538, 0.9877, 0.0777], ["Se", 0.0203, 0.6552, 0.0034], ["Se", 0.0205, 0.654, 0.1532], ["Mo", 0.1877, 0.1548, 0.0787], ["Se", 0.8539, 0.8199, 0.0036], ["Se", 0.8534, 0.8209, 0.1533], ["Mo", 0.3538, 0.4885, 0.079], ["Se", 0.022, 0.1548, 0.0037], ["Se", 0.0203, 0.1547, 0.153], ["Mo", 0.52, 0.82, 0.0765], ["Se", 0.1873, 0.4874, 0.0035], ["Se", 0.1861, 0.4881, 0.1534], ["Mo", 0.5213, 0.3219, 0.079], ["Se", 0.1865, 0.9879, 0.0036], ["Se", 0.1882, 0.988, 0.1532], ["Mo", 0.6869, 0.6539, 0.0786], ["Se", 0.3553, 0.3227, 0.0052], ["Se", 0.3535, 0.3221, 0.1534], ["Mo", 0.855, 0.9874, 0.0779], ["Se", 0.5201, 0.6524, 0.0031], ["Se", 0.5208, 0.6561, 0.1527], ["Mo", 0.6869, 0.1539, 0.0772], ["Se", 0.3526, 0.8208, 0.0023], ["Se", 0.3547, 0.821, 0.152], ["Mo", 0.8537, 0.4886, 0.0782], ["Se", 0.5198, 0.1555, 0.0032], ["Se", 0.5209, 0.1534, 0.1523], ["Mo", 0.0206, 0.8208, 0.0789], ["Se", 0.6867, 0.4879, 0.0036], ["Se", 0.6878, 0.4883, 0.1535], ["Mo", 0.0207, 0.3213, 0.0784], ["Se", 0.689, 0.9872, 0.0028], ["Se", 0.6864, 0.9858, 0.15], ["O", 0.441, 0.2424, 0.2871], ["O", 0.6787, 0.0021, 0.7784], ["O", 0.3581, 0.9622, 0.6821], ["Hf", 0.0931, 0.1287, 0.7011], ["O", 0.5535, 0.1403, 0.7809], ["Hf", 0.9474, 0.7778, 0.6355], ["O", 0.9095, 0.5609, 0.4828], ["O", 0.6759, 0.3336, 0.4487], ["O", 0.2688, 0.7611, 0.4075], ["Hf", 0.2786, 0.3471, 0.8092], ["O", 0.7954, 0.9391, 0.4759], ["O", 0.4126, 0.8605, 0.795], ["O", 0.676, 0.1001, 0.2647], ["O", 0.2305, 0.5027, 0.8189], ["O", 0.4648, 0.5234, 0.8043], ["O", 0.0331, 0.1753, 0.5249], ["Hf", 0.3015, 0.179, 0.3473], ["O", 0.6923, 0.8256, 0.3647], ["Hf", 0.1137, 0.706, 0.4736], ["Hf", 0.8893, 0.284, 0.6584], ["Hf", 0.3044, 0.6822, 0.3356], ["Hf", 0.8132, 0.5459, 0.3988], ["Hf", 0.5193, 0.0974, 0.6207], ["O", 0.9346, 0.2705, 0.2921], ["Si", 0.1184, 0.8163, 0.3262], ["O", 0.5647, 0.0145, 0.8808], ["O", 0.2242, 0.2594, 0.6341], ["Si", 0.7155, 0.9055, 0.7407], ["O", 0.6052, 0.566, 0.6708], ["O", 0.232, 0.4159, 0.5315], ["Si", 0.6802, 0.2064, 0.4787], ["Hf", 0.3505, 0.6225, 0.5014], ["O", 0.4662, 0.6487, 0.312], ["O", 0.1407, 0.5423, 0.4794], ["O", 0.7924, 0.8088, 0.5964], ["Hf", 0.4944, 0.3539, 0.4662], ["O", 0.6817, 0.1499, 0.6703], ["O", 0.7711, 0.7014, 0.4498], ["O", 0.5042, 0.7556, 0.4442], ["O", 0.0574, 0.9881, 0.618], ["O", 0.88, 0.9715, 0.7437], ["Si", 0.2285, 0.3732, 0.3811], ["O", 0.9458, 0.1403, 0.6469], ["O", 0.9882, 0.9865, 0.8629], ["Hf", 0.2303, 0.8515, 0.7429], ["O", 0.4764, 0.8992, 0.6087], ["O", 0.8268, 0.2242, 0.4722], ["O", 0.2922, 0.2455, 0.739], ["O", 0.3259, 0.5339, 0.3989], ["O", 0.7151, 0.9964, 0.573], ["O", 0.8977, 0.4388, 0.3638], ["Hf", 0.9563, 0.8671, 0.7932], ["O", 0.2991, 0.3014, 0.4199], ["Hf", 0.6588, 0.945, 0.4215], ["O", 0.3098, 0.2227, 0.5285], ["O", 0.481, 0.9127, 0.3499], ["O", 0.2045, 0.7594, 0.2917], ["O", 0.9413, 0.3709, 0.572], ["Hf", 0.797, 0.4402, 0.56], ["O", 0.6452, 0.2174, 0.5499], ["O", 0.8247, 0.6717, 0.8345], ["O", 0.5923, 0.4671, 0.3949], ["O", 0.0863, 0.2492, 0.7691], ["O", 0.2129, 0.9274, 0.4646], ["O", 0.7922, 0.3975, 0.6491], ["O", 0.7739, 0.0926, 0.368], ["Hf", 0.572, 0.6357, 0.3974], ["O", 0.9847, 0.9162, 0.507], ["Si", 0.0008, 0.39, 0.3422], ["O", 0.1097, 0.7622, 0.6718], ["O", 0.9576, 0.929, 0.3895], ["O", 0.9669, 0.5078, 0.8437], ["Hf", 0.6724, 0.5925, 0.7593], ["O", 0.621, 0.4372, 0.5386], ["Hf", 0.6725, 0.3031, 0.7285], ["Hf", 0.8614, 0.8492, 0.3135], ["O", 0.2526, 0.2363, 0.8785], ["Hf", 0.2651, 0.8115, 0.6057], ["O", 0.6324, 0.7573, 0.7754], ["Si", 0.5972, 0.8656, 0.6062], ["Si", 0.8129, 0.1142, 0.2981], ["O", 0.0959, 0.788, 0.5592], ["O", 0.5287, 0.7192, 0.5709], ["Si", 0.915, 0.5991, 0.8122], ["Si", 0.2838, 0.3286, 0.5683], ["O", 0.4974, 0.5416, 0.4844], ["Hf", 0.1807, 0.0123, 0.5374], ["O", 0.3389, 0.0126, 0.5719], ["Si", 0.2206, 0.557, 0.68], ["O", 0.8465, 0.0025, 0.2727], ["O", 0.2411, 0.9734, 0.3473], ["O", 0.4188, 0.1689, 0.4148], ["O", 0.3434, 0.5318, 0.7042], ["O", 0.8051, 0.5055, 0.7611], ["O", 0.2436, 0.6201, 0.6138], ["Hf", 0.0137, 0.3771, 0.8015], ["Hf", 0.4013, 0.6561, 0.7796], ["O", 0.1431, 0.507, 0.3166], ["O", 0.3058, 0.771, 0.5197], ["Hf", 0.6309, 0.6079, 0.5778], ["O", 0.1231, 0.9755, 0.743], ["Hf", 0.3746, 0.9722, 0.4149], ["Si", 0.8776, 0.8643, 0.452], ["O", 0.0737, 0.432, 0.6953], ["O", 0.0268, 0.7192, 0.3851], ["O", 0.5591, 0.3905, 0.7532], ["O", 0.9602, 0.254, 0.8708], ["O", 0.0254, 0.8482, 0.2826], ["O", 0.4298, 0.4439, 0.5947], ["O", 0.0685, 0.3338, 0.3991], ["Si", 0.5514, 0.0085, 0.8072], ["Hf", 0.0231, 0.3348, 0.4985], ["O", 0.5653, 0.0534, 0.4561], ["Hf", 0.8955, 0.0102, 0.5684], ["O", 0.2212, 0.2944, 0.3188], ["O", 0.8207, 0.612, 0.5925], ["O", 0.2528, 0.6788, 0.7296], ["O", 0.8492, 0.2971, 0.7503], ["O", 0.7714, 0.6518, 0.333], ["O", 0.0539, 0.7464, 0.7983], ["O", 0.8544, 0.7409, 0.7167], ["O", 0.6407, 0.8629, 0.6759], ["Hf", 0.4345, 0.3699, 0.6796], ["O", 0.5091, 0.252, 0.6581], ["H", 0.5327, 0.9708, 0.3162], ["H", 0.4536, 0.3064, 0.256], ["H", 0.666, 0.1784, 0.2691], ["H", 0.5267, 0.6954, 0.279], ["H", 0.6416, 0.0944, 0.8961], ["H", 0.9346, 0.279, 0.908], ["H", 0.9637, 0.0556, 0.8669], ["H", 0.1762, 0.1457, 0.8831]]}, "structure_after_r2scan": {"lattice_angstrom": [[11.46, 0.0, 0.0], [-5.73, 9.924, 0.0], [0.0, 0.0, 22.142]], "sites_fractional": [["Mo", 0.2142, 0.6706, 0.0773], ["Se", 0.8822, 0.339, 0.0026], ["Se", 0.8801, 0.3369, 0.1513], ["Mo", 0.3813, 0.0042, 0.0767], ["Se", 0.0485, 0.6719, 0.0019], ["Se", 0.0479, 0.6704, 0.1527], ["Mo", 0.2156, 0.1713, 0.0774], ["Se", 0.8821, 0.8363, 0.0019], ["Se", 0.8803, 0.8375, 0.1522], ["Mo", 0.3815, 0.505, 0.0774], ["Se", 0.0502, 0.1718, 0.0022], ["Se", 0.0482, 0.1704, 0.1525], ["Mo", 0.5478, 0.837, 0.0752], ["Se", 0.2147, 0.5041, 0.0021], ["Se", 0.2145, 0.5043, 0.1528], ["Mo", 0.5492, 0.3388, 0.0773], ["Se", 0.2142, 0.0042, 0.0021], ["Se", 0.2156, 0.0043, 0.1526], ["Mo", 0.7146, 0.6707, 0.0769], ["Se", 0.3828, 0.3388, 0.0027], ["Se", 0.3821, 0.3389, 0.1523], ["Mo", 0.8831, 0.0042, 0.0762], ["Se", 0.5477, 0.6694, 0.0012], ["Se", 0.5486, 0.6728, 0.1518], ["Mo", 0.7141, 0.1701, 0.0758], ["Se", 0.3795, 0.8368, 0.0013], ["Se", 0.383, 0.8378, 0.1517], ["Mo", 0.8817, 0.5057, 0.0769], ["Se", 0.5471, 0.1719, 0.0016], ["Se", 0.5486, 0.1709, 0.1512], ["Mo", 0.0483, 0.8373, 0.0777], ["Se", 0.715, 0.5048, 0.0016], ["Se", 0.7156, 0.5052, 0.1525], ["Mo", 0.0489, 0.3374, 0.0774], ["Se", 0.717, 0.004, 0.0008], ["Se", 0.7148, 0.0024, 0.1488], ["O", 0.4344, 0.2376, 0.2889], ["O", 0.6688, 0.9978, 0.776], ["O", 0.3497, 0.9557, 0.6828], ["Hf", 0.0845, 0.1241, 0.7016], ["O", 0.5439, 0.136, 0.7821], ["Hf", 0.9399, 0.7728, 0.6358], ["O", 0.9016, 0.5577, 0.4835], ["O", 0.6703, 0.3289, 0.4508], ["O", 0.2648, 0.7568, 0.4091], ["Hf", 0.2686, 0.3405, 0.8098], ["O", 0.794, 0.9399, 0.4756], ["O", 0.403, 0.8572, 0.796], ["O", 0.6692, 0.0922, 0.2634], ["O", 0.2189, 0.4956, 0.8196], ["O", 0.4543, 0.5185, 0.8047], ["O", 0.0299, 0.1742, 0.527], ["Hf", 0.2923, 0.1739, 0.3476], ["O", 0.6922, 0.8286, 0.3654], ["Hf", 0.1071, 0.7021, 0.4743], ["Hf", 0.8796, 0.2794, 0.6588], ["Hf", 0.302, 0.6799, 0.3369], ["Hf", 0.807, 0.5411, 0.4003], ["Hf", 0.5096, 0.0917, 0.6223], ["O", 0.9276, 0.2691, 0.2923], ["Si", 0.1119, 0.8104, 0.3264], ["O", 0.5637, 0.0089, 0.8806], ["O", 0.2146, 0.2574, 0.6345], ["Si", 0.7061, 0.9002, 0.7397], ["O", 0.5964, 0.5621, 0.6707], ["O", 0.226, 0.4141, 0.5303], ["Si", 0.6719, 0.1998, 0.4803], ["Hf", 0.3443, 0.6186, 0.4975], ["O", 0.4636, 0.6433, 0.3131], ["O", 0.131, 0.537, 0.4789], ["O", 0.7868, 0.8051, 0.5953], ["Hf", 0.4868, 0.3503, 0.4666], ["O", 0.673, 0.1452, 0.6712], ["O", 0.7674, 0.7008, 0.451], ["O", 0.5009, 0.7529, 0.4421], ["O", 0.0504, 0.984, 0.6192], ["O", 0.8704, 0.9653, 0.7435], ["Si", 0.2204, 0.3696, 0.3815], ["O", 0.9362, 0.1355, 0.6474], ["O", 0.9811, 0.9874, 0.8612], ["Hf", 0.2214, 0.8479, 0.744], ["O", 0.4678, 0.8936, 0.6093], ["O", 0.8176, 0.2148, 0.4739], ["O", 0.2827, 0.2404, 0.7392], ["O", 0.316, 0.5298, 0.4002], ["O", 0.7065, 0.9915, 0.5716], ["O", 0.8917, 0.4354, 0.3653], ["Hf", 0.947, 0.8624, 0.7937], ["O", 0.2923, 0.2987, 0.4201], ["Hf", 0.6555, 0.9446, 0.4222], ["O", 0.3023, 0.2192, 0.5291], ["O", 0.4742, 0.909, 0.3499], ["O", 0.2002, 0.7545, 0.2933], ["O", 0.9322, 0.3656, 0.5723], ["Hf", 0.7876, 0.4349, 0.5606], ["O", 0.6352, 0.2109, 0.551], ["O", 0.8163, 0.6687, 0.8348], ["O", 0.5881, 0.4618, 0.3957], ["O", 0.0768, 0.2441, 0.7694], ["O", 0.2077, 0.9234, 0.4657], ["O", 0.7816, 0.3914, 0.6494], ["O", 0.7658, 0.0918, 0.3679], ["Hf", 0.5756, 0.6357, 0.3962], ["O", 0.9806, 0.9147, 0.5074], ["Si", 0.9948, 0.3868, 0.3429], ["O", 0.1017, 0.7577, 0.6726], ["O", 0.9549, 0.9266, 0.3893], ["O", 0.9555, 0.5015, 0.844], ["Hf", 0.6619, 0.588, 0.7593], ["O", 0.6123, 0.432, 0.5394], ["Hf", 0.6622, 0.2982, 0.7295], ["Hf", 0.857, 0.8481, 0.3132], ["O", 0.2416, 0.2291, 0.879], ["Hf", 0.2566, 0.8048, 0.6064], ["O", 0.6223, 0.7525, 0.7748], ["Si", 0.5887, 0.8609, 0.6052], ["Si", 0.807, 0.1127, 0.298], ["O", 0.0877, 0.7833, 0.5599], ["O", 0.5215, 0.7148, 0.5699], ["Si", 0.9051, 0.5946, 0.8128], ["Si", 0.2738, 0.3246, 0.5683], ["O", 0.4925, 0.5386, 0.4835], ["Hf", 0.1749, 0.0089, 0.5383], ["O", 0.3307, 0.007, 0.5729], ["Si", 0.2111, 0.5513, 0.6814], ["O", 0.8457, 0.0037, 0.2739], ["O", 0.2329, 0.9681, 0.3477], ["O", 0.4103, 0.165, 0.415], ["O", 0.3338, 0.5256, 0.7054], ["O", 0.7938, 0.5005, 0.762], ["O", 0.2316, 0.6136, 0.6153], ["Hf", 0.0028, 0.371, 0.8027], ["Hf", 0.3901, 0.6501, 0.7815], ["O", 0.1383, 0.504, 0.3187], ["O", 0.2977, 0.7643, 0.5205], ["Hf", 0.6227, 0.6034, 0.5777], ["O", 0.1155, 0.9707, 0.7443], ["Hf", 0.3673, 0.9684, 0.4147], ["Si", 0.8747, 0.8637, 0.452], ["O", 0.0638, 0.4263, 0.6967], ["O", 0.0213, 0.7149, 0.3859], ["O", 0.5484, 0.3866, 0.7531], ["O", 0.9441, 0.2429, 0.8704], ["O", 0.0162, 0.8379, 0.2828], ["O", 0.4211, 0.4393, 0.5944], ["O", 0.0596, 0.3276, 0.3998], ["Si", 0.5435, 0.0038, 0.8074], ["Hf", 0.0157, 0.3309, 0.4991], ["O", 0.5562, 0.0486, 0.4567], ["Hf", 0.8884, 0.0069, 0.569], ["O", 0.2135, 0.2901, 0.3194], ["O", 0.8122, 0.6062, 0.5936], ["O", 0.2447, 0.6741, 0.7305], ["O", 0.8398, 0.2941, 0.7506], ["O", 0.7586, 0.651, 0.3361], ["O", 0.0444, 0.7403, 0.7982], ["O", 0.8463, 0.7369, 0.7167], ["O", 0.6353, 0.8577, 0.6742], ["Hf", 0.425, 0.3658, 0.6795], ["O", 0.499, 0.2465, 0.6588], ["H", 0.5257, 0.9666, 0.3159], ["H", 0.456, 0.3083, 0.2598], ["H", 0.6561, 0.169, 0.2628], ["H", 0.5184, 0.6826, 0.2776], ["H", 0.653, 0.0731, 0.8942], ["H", 0.9199, 0.2694, 0.9078], ["H", 0.9551, 0.0553, 0.8672], ["H", 0.1652, 0.1379, 0.8825]]}, "definitions": "The barrier for holes is the channel's valence edge less the insulator's, and that for electrons is the insulator's conduction edge less the channel's. By our own rule, the glass's valence edge passes over one filled level for every 20 anions, which in oxides usually puts it 0.2 to 0.7 eV under the highest, and with nitrogen can put it further. Its conduction edge passes over up to as many empty levels that are spread over fewer than ten atoms.", "run_times": ["r²SCAN and HSE06 on the channel in our DFT code, 2 runs (3 to 12 atoms): 10 to 58 s each on 16 vCPUs (AMD EPYC).", "melt, quench and vibrations of the glass with PET-MAD, 6 runs (102 atoms): 1,969 to 2,621 s each on 4 vCPUs (AMD EPYC).", "r²SCAN relaxation of the glass in our DFT code, 6 runs (102 atoms): 174 to 953 s each on 16 vCPUs (AMD EPYC, Intel Xeon).", "levels of the glass in our DFT code, once with HSE06 and twice with dielectric-dependent PBE0, 6 runs (102 atoms): 341 to 704 s each on 16 vCPUs (AMD EPYC, Intel Xeon).", "melt and quench of the film with PET-MAD, 16 runs (132 atoms): 1,466 to 2,608 s each on 4 vCPUs (AMD EPYC).", "relaxation of the sheet on the film with PET-MAD and D3, 16 runs (168 atoms): 446 to 769 s each on 4 vCPUs (AMD EPYC).", "r²SCAN+rVV10 relaxation of the stack in our DFT code, 16 runs (168 atoms): 84 to 420 s each on 16 vCPUs (AMD EPYC, Intel Xeon)."]}